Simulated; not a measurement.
{"formula": "CeFe4As12", "space_group": "Im-3", "property": "plasma frequency and Fermi velocity", "method": {"name": "r²SCAN", "program": "The DFT code and BoltzTraP2 26.3.1", "known_error": "In our tests on 28 metals, its plasma frequencies missed the measured ones by 13% in the median and were mostly too high, most of all in the magnets Fe and FeSn, at 1.7 and 2.6 times the measured."}, "notes": ["BoltzTraP2 interpolated the bands from 119 irreducible k-points. The sums over the Fermi surface are at 300 K, without spin–orbit coupling. The plasma frequency is Drude's, unscreened. All electrons are taken to have one mean free path λ, which isn't calculated. Correlations that make electrons heavier are left out.", "These are the figures of the magnetic order that is given, and can change much with that order.", "Where Ce's 4f states lie at the Fermi level, their correlation can make the real velocity and plasma frequency far lower.", "The remaining notes are on the crystal's structure and ground state.", "r²SCAN leaves the 4f electron of trivalent Ce at the Fermi level, which can make an insulator a metal. A partly filled 4f shell has several states in r²SCAN, and a calculation can end in one that is up to 0.1 eV per atom above the lowest.", "r²SCAN can give a metal moments that are too large, or that the real one lacks, and can choose the wrong order."], "caution": "Some of these results are doubtful; see the notes after them.", "values": {"plasma_frequency_eV": 0.28, "rms_fermi_velocity_1e5_m_per_s": 1.03, "resistivity_times_mean_free_path_1e-16_ohm_m2": 878, "spin_polarisation_of_current_percent": 100}, "structure": {"cell": {"a": 8.268}, "sites": [["Ce", "2a", 0, 0, 0], ["Fe", "8c", 0.25, 0.25, 0.25], ["As", "24g", 0, 0.1551, 0.3434]], "relaxed_in": "r²SCAN", "starting_structure": "a calculated one from the Materials Project"}, "ground_state": {"method": "r²SCAN", "program": "dft", "energy_above_hull_meV_per_atom": 0, "magnetic_order": "ferrimagnetic"}, "notes_on_the_results": {"notes": ["The mean plasma frequency is 0.28 eV for the spin of the positive moments and 0.01 eV for the spin of the negative moments, which add in squares. In these sums the two spins have 0.05 and 0.00 states per eV and atom. With one relaxation time, the current's spin polarisation is 100%, in favour of the spin of the positive moments.", "In this method it has few carriers, whose number rests on a slight overlap of the bands, so these figures are only rough.", "The remaining notes are on the crystal's structure and ground state.", "The ground state's bands, in r²SCAN, touch or overlap only slightly, and that functional can close a real gap."]}, "run_times": {"this_property": ["r²SCAN single point with band energies, 5 runs (17 atoms, 7×7×7 k-mesh, spin-polarised): from 22 s (bands at 23 k-points) to 1.7 min (bands at 320 k-points) on 16 vCPUs (AMD EPYC), summing to 4.8 min.", "BoltzTraP2, band interpolation and Boltzmann transport, 3 runs (17 atoms, 10 bands): from 4 s (23 irreducible k-points) to 4 s (119 irreducible k-points) on 4 vCPUs (AMD EPYC), summing to 12 s.", "Together these used 78 vCPU-minutes."]}}